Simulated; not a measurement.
{"formula": "Mg2CdSeS2", "space_group": "Cmc2_1", "property": "lattice thermal conductivity", "of": {"temperature_K": 600}, "method": {"name": "the phonons' Boltzmann equation with three-phonon, four-phonon and isotope scattering, and wave-like tunnelling between branches, on forces from r²SCAN+rVV10", "program": "The DFT code, phono3py 4.13 and FourPhonon 1.3, with our own scripts for the force constants", "known_error": "In our tests near 300 K, some in PBEsol, crystals that were too anharmonic for this method or had imaginary modes came out at 0.3 to 4 times the measured value."}, "notes": ["Mg and Cd are ordered here on sites with like surroundings, over which a real sample may mix them at random. The conductivity is the ordered model's. Scattering by disorder is left out, so the disordered alloy's may be several times lower, above all where it mixes unlike masses.", "Wavevectors q are in the reciprocal axes of the conventional cell.", "The remaining notes are on the crystal's structure and ground state.", "The gap in r²SCAN+rVV10 is typically 20 to 30% too narrow, by our tests."], "caution": "Some of these results are doubtful; see the notes after them.", "structure": {"cell": {"a": 12.379, "b": 7.112, "c": 6.644}, "sites": [["Mg", "8b", 0.1739, 0.1601, 0], ["Cd", "4a", 0, 0.3201, 0.4829], ["Se", "4a", 0, 0.3205, 0.8823], ["S", "8b", 0.1735, 0.1604, 0.3684]], "relaxed_in": "r²SCAN+rVV10", "starting_structure": "a calculated one from the Alexandria database"}, "values": {"conductivity_W_per_m_K": null}, "ground_state": {"method": "r²SCAN+rVV10", "program": "dft", "energy_above_hull_meV_per_atom": 59, "magnetic_order": "none"}, "notes_on_the_results": {"notes": ["The conductivity isn't settled, since in displacements as large as thermal motion's at 600 K the cubic forces are 31.3% of the harmonic ones, and we trust force constants of the lattice at rest only up to 30%. Its phonons' widths are on average 3.1% of their frequencies. The fitted force constants give no imaginary phonon.", "The solution itself came to 2.89 W/(m K), as a mean over directions. That and the figures below may be far off, and count as no values. In our tests, crystals that were too anharmonic mostly came out at 0.4 to 0.9 times their measured conductivities, but CuI at 4 times. The force constants were fitted to the forces in 118 randomly displaced supercells, with Born charges found by perturbation theory with r²SCAN.", "By direction, the solution came to 2.43 W/(m K) along a, 2.85 along b and 3.41 along c.", "The heat capacity is 1.66 MJ/(m³ K). In displacements as large as classical thermal motion's, the cubic forces are 31% of the harmonic ones. The strongest bonds set that figure, which says little of a loosely held atom. Over all the modes, most of which carry little heat, the phonons' widths are on average 3.1% of their frequencies, and would be 1.9% without four-phonon scattering. Four-phonon collisions make 24% of the scattering of those that carry the heat.", "Half of the heat is carried by phonons below 34 cm⁻¹, and nine tenths below 140, in a spectrum that reaches 400. Half is carried by free paths of over 57 nm, in modes that hold 0.54% of the heat capacity. Half is carried by phonons that are faster than 2.1 km/s, and half by those that live longer than 24 ps. These medians follow whichever modes still carry the heat, so more scattering can raise them.", "By frequency, in steps of 20 cm⁻¹ from zero, the shares of the heat are 23, 39, 11, 3, 2, 7, 6, 3, 1 and 1%, with 5% above 200. By branch, counted from the lowest at each wavevector, the first 6 carry 25, 27, 18, 2, 1 and 2%, and the other 30 together 25%.", "These are the 8 modes with the largest shares of the heat on this mesh of 810 wavevectors, each with its number of equivalent wavevectors, its frequency, speed and lifetime, and their joint share: branch 3 at q = (0, 1/9, 0), ×2, 25 cm⁻¹, 4.6 km/s, 72 ps, 3.5%; branch 3 at q = (1/5, 0, 0), ×2, 26 cm⁻¹, 4.7 km/s, 58 ps, 3.1%; branch 1 at q = (0, 1/9, 0), ×2, 11 cm⁻¹, 2.1 km/s, 290 ps, 2.8%; branch 1 at q = (1/5, 0, 0), ×2, 12 cm⁻¹, 2.2 km/s, 220 ps, 2.5%; branch 2 at q = (1/5, 0, 0), ×2, 12 cm⁻¹, 2.1 km/s, 220 ps, 2.5%; branch 2 at q = (0, 0, 1/9), ×2, 12 cm⁻¹, 2.1 km/s, 190 ps, 2.2%; branch 2 at q = (1/5, 1/9, 1/9), ×8, 22 cm⁻¹, 2.5 km/s, 47 ps, 2.1%; branch 1 at q = (0, 1/9, 1/9), ×4, 17 cm⁻¹, 2.1 km/s, 110 ps, 2.0%. The modes nearest Γ also stand for the longer waves that the mesh misses, so their shares, and those of the lowest frequencies, depend on the mesh. The four-phonon rates are sampled at random, so the lifetime and share of a mode that is scattered mostly that way can be far off.", "It would be 32% higher without four-phonon scattering, 1% higher with one isotope of each element, and 1% lower by relaxation times, which treat every collision as resisting the flow. Tunnelling between modes gives 7% of it, or 0.20 W/(m K), which is left out of the shares of the heat above. Our own correction for the longest sound waves, which phono3py's mesh samples poorly, gives 14% of the conductivity. In grains of 100 nm, whose walls scatter every phonon, it is 1.83 W/(m K), or 63% as much. Of the heat in those grains, tunnelling aside, half is carried below 52 cm⁻¹ and nine tenths below 179, and the lowest three branches carry 52%. With the bulk crystal's tunnelling, the conductivity within such a grain is 1.37 W/(m K) along a, 1.70 along b and 2.41 along c. Tunnelling isn't calculated again for the mean values without four-phonon scattering, with one isotope of each element and in grains, but is held at 0.20 W/(m K).", "By the fitted force constants, the lowest optical mode at Γ is 51 cm⁻¹, moving the atoms mostly along b, with 57% of its kinetic energy on Cd, 26% on Se and 10% on S; and the lowest mode of the waves that double the cell, at q = (0, 0, 1/2), is 40 cm⁻¹, with 58% of its kinetic energy on Cd and 26% on Se.", "A separate calculation of its harmonic spectrum, by frozen waves, found no imaginary mode at its own wavevectors."]}, "run_times": {"this_property": ["Drawing of randomly displaced supercells: 2 s on 4 vCPUs (AMD EPYC).", "r²SCAN+rVV10 single point, 122 runs: from 11 s (36 atoms, 2×2×2 k-mesh) to 39 s (60 atoms, 12 k-points) on 16 vCPUs (AMD EPYC), summing to 40 min.", "r²SCAN DFPT permittivity and Born charges with their ground state (12 atoms, 72 k-points, further k-points of its own for the field's response): 50 s on 16 vCPUs (Intel Xeon).", "phono3py and FourPhonon, phonon Boltzmann transport with three-phonon scattering and randomly sampled four-phonon processes, after a fit of force constants to given forces (12 atoms, 810 three-phonon q-points): 5.0 min on 16 vCPUs (AMD EPYC).", "Together these used 12 vCPU-hours."]}}